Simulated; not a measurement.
{"formula": "In3AsP2", "space_group": "Cc", "property": "orbital make-up of the electronic states", "method": {"name": "r²SCAN+rVV10, with Löwdin's projections of the states", "program": "our DFT code", "known_error": "In our tests on 61 crystals, our DFT code and VASP agreed within 0.05 eV on a centre and 1 point on a share nine times in ten, but another choice of orbitals often changes a share by 10 to 60% of itself, and typically moves a centre by 0.1 eV, or by 0.3 for an early metal's d and 0.7 for a metal's p."}, "notes": ["Our DFT code projects the states on free atoms' orbitals, made orthogonal by Löwdin's method, and our own script averages over energy, so counts and shares are approximate.", "A shell's centre is the mean energy of the middle 80% of its filled states, over all its element's atoms, and its marks are the means around their 10% and 90% points. Its count includes its share of the bonds, so a formally empty shell has one too.", "Energies are from the valence-band top, and states are counted down to −17 eV. A shell may have gaps between its marks, so its centre is a mean and needn't be a level. Weight in a distant band can pull a mark far out, and the centre too.", "The shares of the highest filled and the lowest empty state are means over any states that are degenerate with them. Those within 0.3 eV can differ, since a flatter band nearby can outweigh that state.", "The rest of the states lies in shells that aren't named, such as most elements' outer s, or in no orbital, as between the atoms.", "These states are calculated without spin–orbit coupling, which would split In 5p."], "caution": "Some of these results are doubtful; see the notes after them.", "structure": {"cell": {"a": 7.286, "b": 12.624, "c": 7.285, "beta": 109.45}, "sites": [["In", "4a", 0, 0.083, 0], ["In", "4a", 0.0097, 0.2459, 0.5008], ["In", "4a", 0.0118, 0.4124, 0.0086], ["As", "4a", 0.3821, 0.0842, 0.1276], ["P", "4a", 0.3818, 0.2517, 0.6285], ["P", "4a", 0.3825, 0.417, 0.1282]], "relaxed_in": "r²SCAN+rVV10", "starting_structure": "a calculated one from the Alexandria database"}, "values": {"filled_shells": {"In 5s": {"electrons_per_atom": 1.0, "centre_eV": -5.99, "lower_mark_eV": -10.9, "upper_mark_eV": -3.1}, "In 5p": {"electrons_per_atom": 1.7, "centre_eV": null, "lower_mark_eV": null, "upper_mark_eV": -1.2}, "As 4s": {"electrons_per_atom": 1.5, "centre_eV": -10.51, "lower_mark_eV": -12.3, "upper_mark_eV": -7.0}, "As 4p": {"electrons_per_atom": 3.8, "centre_eV": -2.39, "lower_mark_eV": -5.5, "upper_mark_eV": -0.8}, "P 3p": {"electrons_per_atom": 3.8, "centre_eV": -2.68, "lower_mark_eV": -5.5, "upper_mark_eV": -0.9}}, "shares_within_0.3_eV_of_the_valence_band_top_percent": {"P 3p": 54, "As 4p": 32, "In 5p": 11, "the rest": 3}, "shares_within_0.3_eV_of_the_conduction_band_bottom_percent": {"In 5s": 53, "As 4s": 10, "P 3p": 7, "As 4p": 3, "In 5p": 2, "the rest": 25}, "shares_of_the_highest_filled_state_percent": {"P 3p": 55, "As 4p": 34, "In 5p": 7, "the rest": 3}, "shares_of_the_lowest_empty_state_percent": {"In 5s": 60, "As 4s": 12, "the rest": 28}}, "ground_state": {"method": "r²SCAN+rVV10", "program": "our DFT code", "energy_above_hull_meV_per_atom": 2, "magnetic_order": "none"}, "notes_on_the_results": {"notes": ["Part of In 5p lies far down, among the s bands, which pull its lower mark down to −10.5 eV, and can pull its centre too, which comes out at −4.24 eV, so neither is given as a value.", "At the conduction-band bottom the band is so light that few k-points lie near it, so the shares within 0.3 eV of it may be off by 10 points.", "The remaining notes are on the crystal's structure and ground state.", "At its size, the gap in r²SCAN+rVV10 is typically 20 to 40% too narrow, by our tests, and can be under half the real one."]}, "run_times": {"this_property": ["Our DFT code, r²SCAN+rVV10 single point with density of states (12 atoms, 5×5×5 k-mesh, 648-point k-mesh for the density of states): 32 s on 16 vCPUs (AMD EPYC)."]}}